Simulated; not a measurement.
{"formula": "Ca2BiScO6", "space_group": "P2_1/c", "property": "elastic stiffness", "method": {"name": "r²SCAN, from the stresses under strains of about 1% with the atoms relaxed, at 0 K", "program": "dft", "known_error": "In our tests of r²SCAN on semiconductors and insulators without moments, the bulk modulus was typically 6% from the measured one (167 crystals), and the shear modulus 4%, mostly too high (57)."}, "notes": ["The constants are the independent ones, in Voigt's notation, with x along a and y in the plane of a and b.", "The first three moduli are a polycrystal's, as Hill's means of Reuss's and Voigt's bounds, and they give the sound speeds and the Debye temperature. The hydrostatic bulk modulus is a single crystal's, in the limit of zero pressure. The minimum conductivity is Cahill's estimate of what vibrations alone would carry in the same solid fully disordered, at high temperature, and isn't the crystal's.", "An elastically stable crystal can still have unstable vibrations.", "The values leave out spin–orbit coupling.", "The remaining notes are on the crystal's structure and ground state.", "The gap in r²SCAN is typically 20 to 30% too narrow, by our tests."], "structure": {"cell": {"a": 5.57, "b": 5.769, "c": 9.739, "beta": 124.76}, "sites": [["Ca", "4e", 0.2655, 0.0553, 0.7502], ["Bi", "2a", 0, 0, 0], ["Sc", "2d", 0.5, 0, 0.5], ["O", "4e", 0.1396, 0.0437, 0.2495], ["O", "4e", 0.2542, 0.7001, 0.0583], ["O", "4e", 0.3605, 0.2, 0.0573]], "relaxed_in": "r²SCAN", "starting_structure": "a calculated one from the Alexandria database"}, "values": {"bulk_modulus_GPa": 146, "shear_modulus_GPa": 80.3, "young_modulus_GPa": 204, "poisson_ratio": 0.27, "elastically_stable": true, "elastic_constants_GPa": {"C11": 237, "C12": 107, "C13": 84.2, "C22": 276, "C23": 84.5, "C33": 252, "C44": 86.3, "C55": 70.2, "C66": 84.0, "C15": -0.4, "C25": 1.1, "C35": 0.9, "C46": -0.2}, "density_g_per_cm3": 5.56, "hydrostatic_bulk_modulus_GPa": 145, "bulk_modulus_bounds_GPa": [145, 146], "shear_modulus_bounds_GPa": [79.9, 80.8], "universal_anisotropy_index": 0.06, "bulk_over_shear_modulus": 1.81, "young_moduli_along_x_y_z_GPa": [184, 218, 213], "linear_compressibilities_along_x_y_z_per_TPa": [2.47, 1.9, 2.5], "longitudinal_sound_speed_km_per_s": 6.75, "transverse_sound_speed_km_per_s": 3.8, "mean_sound_speed_km_per_s": 4.23, "debye_temperature_K": 538, "minimum_lattice_thermal_conductivity_W_per_m_K": 1.5}, "ground_state": {"method": "r²SCAN", "program": "dft", "energy_above_hull_meV_per_atom": 0, "magnetic_order": "none"}, "run_times": {"this_property": ["r²SCAN relaxation in a fixed cell for the elastic constants, 9 runs (20 atoms, 72 k-points): from 10 s (1 step) to 26 s (4 steps) on 16 vCPUs (AMD EPYC), summing to 2.5 min."]}}